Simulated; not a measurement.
{"formula": "Y2Ag2NpS6", "space_group": "C2/m", "property": "altermagnetism and spin splitting", "method": {"name": "r²SCAN", "program": "dft", "known_error": "Its classing of a given order agreed with a second analysis for all 137 antiferromagnets in our tests, so it is as sure as the calculated order and structure."}, "notes": ["These values belong to the calculated collinear order, which may well not be the real one, and another order would have others.", "In the calculated order, spins are parallel out to 6.46 Å, and opposed in all of the Np–Np pairs at 6.94 Å and in half at 6.99 Å. The real crystal's pattern can be another.", "The values leave out spin–orbit coupling.", "The remaining notes are on the crystal's structure and ground state.", "A partly filled 5f shell has several states in r²SCAN, and a calculation can end in one that is up to 0.1 eV per atom above the lowest, with another gap and another ranking of the magnetic orders.", "The moments on neptunium are the spins alone, without the orbital moment, which opposes the spin and is usually as large or larger. The real moments on neptunium, and their order, may be quite different, or they may vanish.", "r²SCAN puts the filled 5f levels of neptunium too high and the empty ones too low, so the real gap may be much wider than r²SCAN's.", "With spin–orbit coupling a gap in r²SCAN is usually too narrow, so it needn't be nearer the real one than the gap without.", "r²SCAN can choose the wrong magnetic order, or give one to a crystal that really has none."], "values": {"is_altermagnet": false, "largest_spin_moment_within_a_sphere_μB": 2.94}, "structure": {"cell": {"a": 6.939, "b": 12.132, "c": 6.463, "beta": 100.6}, "sites": [["Ag", "4g", 0, 0.1246, 0], ["Y", "4h", 0, 0.3344, 0.5], ["Np", "2c", 0, 0, 0.5], ["S", "4i", 0.2873, 0, 0.2716], ["S", "8j", 0.2026, 0.1664, 0.7264]], "relaxed_in": "r²SCAN", "starting_structure": "a calculated one from the Alexandria database"}, "ground_state": {"method": "r²SCAN", "program": "dft", "energy_above_hull_meV_per_atom": 24, "magnetic_order": "antiferromagnetic"}, "notes_on_the_results": {"notes": ["It isn't an altermagnet, since a translation takes one spin's atoms to the other's, which makes the two spins' bands the same at every k-point. None of the orders that were searched is one."]}}